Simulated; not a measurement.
{"formula": "HgGaBr", "space_group": "P3m1", "property": "relaxed structure and formation energy", "method": {"name": "r²SCAN+rVV10", "program": "our DFT code", "known_error": "On layered crystals in our tests, it missed measured formation enthalpies by 0.08 eV per atom and volumes by 1.9% on average. Its competing phases and elements may have used any of our builds. Put on one zero, their energies agreed within 0.13 meV per atom in nine of ten, but about one magnetic run in fifty ended in another state."}, "notes": ["A learned potential took the relaxation's first steps, and DFT finished it. No distortion of lower symmetry was looked for, except any that an order of spins or orbitals brings, so the crystal may be unstable against one.", "The values with spin–orbit coupling rest on a further run, with no atom moved. All the others leave it out. In our tests on six compounds, our DFT code and VASP differed by 0.01 eV per atom on average in the coupling's effect on the formation energy.", "The hull is built from a list of measured and predicted phases of these elements, in the same method. Most of those were relaxed by a learned potential and then loosely by DFT, which in a few left the potential's cell as it was.", "The formation energy is relative to solid Hg, α-Ga and solid Br₂.", "Our list of phases has no other structure of this formula, so none was compared."], "caution": "Some of these results are doubtful; see the notes after them.", "values": {"formation_energy_eV_per_atom": -0.28, "energy_above_hull_meV_per_atom": 139, "cohesive_energy_eV_per_atom": 2.03, "band_gap_eV": 0.0, "states_at_fermi_level_per_eV_per_atom": 0.011, "unenhanced_sommerfeld_coefficient_mJ_per_K2_per_mol_of_atoms": 0.03, "density_g_per_cm3": 6.85, "volume_Å3_per_atom": 28.31, "magnetic_order": "none", "formation_energy_with_spin_orbit_eV_per_atom": -0.264, "band_gap_with_spin_orbit_eV": 0.0, "states_at_fermi_level_with_spin_orbit_per_eV_per_atom": 0.03, "dimensions_of_bonding": 2, "is_polar": true, "nearest_neighbours_Å": {"Hg–Ga": 2.9, "Ga–Br": 2.92}, "neighbours": {"Hg": "3 Ga at 2.90 Å and 3 Br at 3.38 Å [3 more Br at 3.88 Å]", "Ga": "3 Hg at 2.90 Å and 3 Br at 2.92 Å", "Br": "3 Ga at 2.92 Å and 3 Hg at 3.38 Å"}, "lowest_mixture_of_other_formulas": [{"formula": "GaBr2", "space_group": "C2/m", "share_of_atoms": 0.5, "formation_energy_eV_per_atom": -0.838, "structure_is_from": "Alexandria"}, {"formula": "Hg", "share_of_atoms": 0.333}, {"formula": "Ga", "share_of_atoms": 0.167}], "energy_above_that_mixture_meV_per_atom": 139}, "structure": {"cell": {"a": 4.327, "c": 5.238}, "sites": [["Hg", "1a", 0, 0, 0], ["Ga", "1b", "1/3", "2/3", 0.2795], ["Br", "1c", "2/3", "1/3", 0.5667]], "relaxed_in": "r²SCAN+rVV10", "before_relaxation": {"source": "a calculated one from the Alexandria database", "space_group": "P3m1", "cell": {"a": 4.42, "c": 5.768}, "sites": [["Hg", "1a", 0, 0, 0], ["Ga", "1b", "1/3", "2/3", 0.2988], ["Br", "1c", "2/3", "1/3", 0.547]]}}, "notes_on_the_results": {"notes": ["The states at the Fermi level are averaged over about 0.1 eV. The mesh of k-points doesn't resolve so few, so they and the Sommerfeld coefficient are only rough.", "Through its 3 Br, Hg shares edges with 3 Ga, and corners with 6 Hg (Hg–Br–Hg 80°) and 3 Ga. Through its 3 Br, Ga shares edges with 3 Hg, and corners with 3 Hg and 6 Ga (Ga–Br–Ga 96°).", "The strongest bonds, judged by their lengths, form layers, and the shortest contact between those is Hg–Br at 3.38 Å.", "No lower state came from starting with parallel spins.", "Any gap is under 0.05 eV, as the valence and conduction bands touch or nearly do.", "With spin–orbit coupling it has no gap, as the valence and conduction bands overlap by at least 0.29 eV. Without it there is none, as they touch.", "Its bands, in r²SCAN+rVV10, touch or overlap only slightly, and that functional can close a real gap."]}, "run_times": {"relaxation_and_ground_state": ["The learned potential PET-MAD, first guess at the structure, which DFT may not use (3 atoms): 11 s on 4 vCPUs (Intel Xeon).", "Our DFT code, r²SCAN+rVV10 single point, 4 runs (3 atoms): from 8 s (448 k-points, light settings) to 13 s (448 k-points, spin-polarised, light settings) on 4 vCPUs (Intel Xeon), summing to 42 s.", "Our DFT code, r²SCAN+rVV10 relaxation, 2 runs (3 atoms): 12 s (240 k-points, 7 steps) and 13 s (525 k-points, 6 steps) on 4 vCPUs (Intel Xeon).", "Our DFT code, r²SCAN+rVV10 relaxation (3 atoms, 2,925 k-points, 6 steps): 22 s on 16 vCPUs (Intel Xeon).", "Our DFT code, r²SCAN+rVV10 single point with band energies, 2 runs (3 atoms, 486 k-points): 7 s (bands at 6 k-points) and 14 s (bands at 250 k-points) on 4 vCPUs (Intel Xeon).", "Our DFT code, r²SCAN+rVV10 single point with band energies (3 atoms, 486 k-points, bands at 887 k-points): 11 s on 16 vCPUs (Intel Xeon).", "Our DFT code, r²SCAN+rVV10 single point with density of states (3 atoms, 1,859 k-points): 32 s on 4 vCPUs (Intel Xeon).", "Our DFT code, r²SCAN+rVV10+SOC single point with density of states (3 atoms, 1,859 k-points): 17 s on 16 vCPUs (Intel Xeon).", "Our DFT code, r²SCAN+rVV10+SOC single point with band energies (3 atoms, 1,859 k-points, bands at 10 k-points): 20 s on 16 vCPUs (Intel Xeon).", "Together these used 27 vCPU-minutes."]}}